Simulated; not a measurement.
{"formula": "Ag2SeBr5", "space_group": "Cmcm", "property": "Bader charges", "method": {"name": "r²SCAN+rVV10, with Bader's analysis of the density", "program": "our DFT code", "known_error": "In our tests on over 100 crystals, our DFT code's and VASP's mean charges of an element differed by 0.01 e in the median, and by about 0.3 e at most, in perchlorates, where our DFT code's match a calculation with all the electrons."}, "notes": ["Sites are numbered by element in the order of the structure's list, and are given only where an element's atoms differ by 0.05 e or more.", "A Bader charge is not an oxidation state: in a salt it's usually smaller, and in an alloy it also counts how the atoms share the space.", "Our own script averages the atoms' charges, and gives any maximum of the density on a bond between two like atoms of a non-metal or metalloid to those atoms.", "Electrons between the atoms, as in an electride, count as an atom's unless the density has a maximum there."], "caution": "The crystal's structure or ground state is in some doubt; see the notes after the results.", "structure": {"cell": {"a": 5.789, "b": 12.212, "c": 12.787}, "sites": [["Ag", "8f", 0, 0.1859, 0.0614], ["Se", "4c", 0, 0.7946, 0.25], ["Br", "4c", 0, 0.2882, 0.25], ["Br", "8f", 0, 0.0564, 0.6169], ["Br", "8f", 0, 0.3538, 0.5928]], "relaxed_in": "r²SCAN+rVV10", "starting_structure": "a calculated one from the Alexandria database"}, "values": {"mean_charges_e": {"Ag": 0.53, "Se": 0.62, "Br": -0.34}, "charges_of_unlike_sites_e": {"Br1": -0.32, "Br2": -0.29, "Br3": -0.4}, "mean_basin_volumes_Å3": {"Ag": 20.4, "Se": 18.5, "Br": 33.0}}, "ground_state": {"method": "r²SCAN+rVV10", "program": "our DFT code", "energy_above_hull_meV_per_atom": 67, "magnetic_order": "none"}, "notes_on_the_results": {"notes": ["The remaining notes are on the crystal's structure and ground state.", "The crystal's relaxation moved far from the starting structure.", "In our runs, under 1% of the halogen-rich crystals that began from a measured structure were metals without moments. So the real crystal may distort, split its valences or take moments, and have a gap, though HSE06 seldom opened one in such a metal's own structure."]}, "run_times": {"this_property": ["Our DFT code, r²SCAN+rVV10 single point with Bader charges (16 atoms, 192 k-points): 23 s on 16 vCPUs (Intel Xeon)."]}}